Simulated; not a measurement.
{"title": "HCl splitting its H–Cl bond, from starts over TiF₂ and O, on fluorinated anatase TiO₂(101), with 5.2 terminal F and 5.2 bridging F per nm²", "sort": "a cation's further halogenation", "process": "chemical etching, by neutral molecules or atoms in a vacuum, with no ions, light or solvent", "equation": "*TiF₂ + HCl(g) → *TiF₂–Cl + H (on 1 O)", "notation": "A star marks an atom that is bound to the rest of the solid, a dot a dangling bond, and (g) one molecule or atom in the gas. A cation is written with every halogen that touches it, shared ones included, and without its other anions, so that isn't its valence.", "surface": "fluorinated anatase TiO₂(101), with 5.2 terminal F and 5.2 bridging F per nm².", "molecules": ["HCl, hydrogen chloride"], "series": [{"series": "A molecule parts over two of the surface's atoms (the proton's relay: none; the surface: fluorinated anatase TiO₂(101), with 5.2 terminal F and 5.2 bridging F per nm²; the site: 1; the cation's halogens: F₂; the atoms to which its halves are drawn: Ti and O)", "what_changes": "the etchant", "here": "HCl"}, {"series": "A molecule parts over two of the surface's atoms (the etchant: HCl; the proton's relay: none; the cation's halogens: F₂; the atoms to which its halves are drawn: a cation and O)", "what_changes": "the surface and its site", "here": "fluorinated anatase TiO₂(101), with 5.2 terminal F and 5.2 bridging F per nm²; site 1, Ti and O"}], "method": {"slab": "The slab was cut from the bulk crystal, with 4 corrugated layers, of which the lowest is held. Some of the top layer's O were each exchanged for two F, at places that were sought with the learned potential PET-MAD and ranked in r²SCAN+rVV10. Its back has the same ending, which is held too. For this record DFT relaxed all but the 42 held atoms of the slab's 156 (Ti₄₈O₈₄F₂₄), in a periodic cell of 11.33 by 10.25 Å at 90° (1.16 nm²) that is 30 Å high. The cell's sides and the held atoms' places were set beforehand, with our DFT code, another plane-wave PAW code.", "dft": "Plane-wave PAW DFT in VASP 6.6.1, with a cutoff of 500 eV, the Γ point alone, Gaussian smearing of 0.01 eV and a dipole correction. Each gas is one molecule in a box, at the same cutoff. The PAW datasets are VASP's Cl_h, F_GW_new, H_GW, O_GW_new and Ti_sv_GW, whose projectors are applied in real space on slabs. Structures were converged on r²SCAN+rVV10's own forces, to 0.03 eV/Å unless a doubt says otherwise, by our optimiser, in which a learned potential only chooses the next point. Each energy is then a single point from a fresh start, with its total moment held at a whole number. Where a closed shell on a slab had orbitals that polarise easily, or a narrow gap, a start with opposed moments was tried too, and a triplet if that won, if the gap was narrow or, in r²SCAN+rVV10, if one atom had filled and empty levels close together. A molecule with a small gap was tried at other total moments. Other methods began from r²SCAN+rVV10's moments, and on a slab kept an open shell's total. The lowest state is given, and that search can miss a lower one. The values in HSE06-D3(BJ), rev-vdW-DF2 and RPBE are such single points on r²SCAN+rVV10's structures, and not those methods' own minima or saddles. RPBE has no dispersion term, so can put a state that dispersion binds, as it does a large adsorbed molecule, far too high. Short launches in RPBE start each run, seed its spins, and print the charges of r²SCAN+rVV10's orbitals, which they then hold still. Their energies and forces, of which VASP can warn, aren't used. HSE06's exact exchange is on VASP's coarser grid (PRECFOCK = Fast), which by an estimate puts about 1% of such cases off by 0.02 to 0.05 eV, or over 10% of a small value.", "search": "Paths were searched with the potential PET-MAD (PET-MAD-S 1.6, learned from r²SCAN without spin), with D3(BJ) added. From 4 choices of reacting atoms it relaxed 100 poses with the bonds half made, tried to climb from 10 of them to saddles, and drove the bonds from 10 other starts, and found 15 paths, repeats included. 3 of the lowest paths were then tried in DFT. The record gives one that runs downhill from the gas if there is one, and otherwise the lowest, preferring those without side reactions. Each saddle has a negative curvature in DFT, and was followed down on both sides. A lower path, or another reaction altogether, may exist. Any barrier between the gas and the path's start wasn't searched for in DFT. Beside those counts, a second search from 25 new starts, with another learned potential, offered DFT two further paths. DFT's first path ends with a whole molecule of HF, and has its top at +0.78 eV and its products at +0.01 eV, from the reactants apart in r²SCAN+rVV10. So DFT tried again with up to three other proposals that end in the named product, and the record gives the best of those.", "zero_point_terms": "They are harmonic, from the vibrations of 11 atoms at and around the reacting bonds, with all the others held. DFT's are from central differences of 0.03 Å, which soften the turning of an X–H, so that a free H₂'s or HF's reads up to about 200i cm⁻¹. "}, "known_errors": ["This sort of step hasn't been checked against measurements. Where 17 saddles from the same search were set against experiments, mostly for small molecules on silicon and metals, r²SCAN+rVV10's energy from the gas was off by 0.38 eV on average (70% of their mean size), and too low in 16. These checks, and any counts of repeated searches, are from calculations in our DFT code, another code. The quickest 26 of 28 steps that were searched afresh in both codes had the same sort of outcome, though in one a search found only a part of the path. Their r²SCAN+rVV10 barriers and other energies differed by a mean 0.018 eV (under 2%), and by at most 0.05 eV but for two reaction energies (0.13 and 0.28 eV), whose searches probably found different products. The other 2 weren't compared.", "In a random 44 steps with a whole barrier, a harder search from another seed moved that by a mean 0.04 eV (3%), and lowered no highest saddle by over 0.05 eV, but in two it found only a barrier 0.3 or 0.5 eV (5 or 48%) higher. Of eight with a partial or stray path, it lowered one by 1.05 eV (75% of those barriers' mean). Of 11 with no barrier, it gave a saddle in one. ", "Energies are electronic ones, extrapolated to no smearing, with no zero-point, thermal or entropy terms and no spin–orbit coupling. They hold for this slab and coverage, and the slab's size wasn't varied for this case."], "reacting_bonds": {"mechanism_searched": "The molecule's Cl goes to Ti. Its H is drawn towards O, but may end elsewhere.", "site_and_mechanism": "over two bonded atoms", "bonds_to_form": ["Ti139–Cl157"], "bonds_to_break": ["Cl157–H158"], "pairs_that_the_search_drew_together": ["O135–H158"], "bonds_free_to_break_or_stay": ["Ti139–O135"]}, "outcome": "One saddle was found on the path. ", "values": [{"quantity": "barrier", "definition": "The energy of the saddle less that of the path's start.", "eV": {"r²SCAN+rVV10": 1.33, "HSE06-D3(BJ)": 1.55, "rev-vdW-DF2": 1.31, "RPBE": 1.51}, "agreement": "The slab's 3 methods with dispersion span 0.24 eV, or 18% of r²SCAN+rVV10's value.", "zero_point_term_to_add_eV": {"r²SCAN+rVV10": 0.0}}, {"quantity": "saddle's energy from the gas", "definition": "The energy of the saddle less that of the reactants apart. It's negative where the saddle lies below the gas's level.", "eV": {"r²SCAN+rVV10": 1.13, "HSE06-D3(BJ)": 1.34, "rev-vdW-DF2": 1.15, "RPBE": 1.58}, "agreement": "The slab's 3 methods with dispersion agree on the sign, and span 0.21 eV, or 19% of r²SCAN+rVV10's value. RPBE, without dispersion, has the same sign as r²SCAN+rVV10.", "zero_point_term_to_add_eV": {"r²SCAN+rVV10": 0.02}}, {"quantity": "reverse barrier", "definition": "The energy of the saddle less that of the path's end.", "eV": {"r²SCAN+rVV10": 0.09, "HSE06-D3(BJ)": 0.11, "rev-vdW-DF2": 0.1, "RPBE": 0.25}, "agreement": "The slab's 3 methods with dispersion span 0.02 eV.", "zero_point_term_to_add_eV": {"r²SCAN+rVV10": -0.14}}, {"quantity": "largest rise", "definition": "Each method's own largest rise from one state to a later one, between the reactants and the products, among the states that it calculated. In r²SCAN+rVV10 it's from the path's start to the saddle.", "eV": {"r²SCAN+rVV10": 1.33, "HSE06-D3(BJ)": 1.55, "rev-vdW-DF2": 1.31, "RPBE": 1.58}, "agreement": "The slab's 3 methods with dispersion span 0.24 eV, or 18% of r²SCAN+rVV10's value.", "zero_point_term_to_add_eV": {"r²SCAN+rVV10": 0.0}}, {"quantity": "adsorption energy", "definition": "The energy of the path's start less that of the reactants apart. It's negative where the gas binds, before it reacts. Only places near the reacting sites were searched.", "eV": {"r²SCAN+rVV10": -0.2, "HSE06-D3(BJ)": -0.21, "rev-vdW-DF2": -0.16, "RPBE": 0.07}, "agreement": "The slab's 3 methods with dispersion agree on the sign, and span 0.05 eV, or 25% of r²SCAN+rVV10's value. RPBE, without dispersion, has the opposite sign to r²SCAN+rVV10.", "zero_point_term_to_add_eV": {"r²SCAN+rVV10": 0.02}}, {"quantity": "reaction energy", "definition": "The energy of the path's end less that of the reactants apart. It's negative where the step releases energy. The product is the minimum in which this path ends, and may not be the lowest.", "eV": {"r²SCAN+rVV10": 1.04, "HSE06-D3(BJ)": 1.24, "rev-vdW-DF2": 1.05, "RPBE": 1.33}, "agreement": "The slab's 3 methods with dispersion agree on the sign, and span 0.20 eV, or 19% of r²SCAN+rVV10's value. RPBE, without dispersion, has the same sign as r²SCAN+rVV10.", "zero_point_term_to_add_eV": {"r²SCAN+rVV10": 0.15}}, {"quantity": "reaction energy to the lowest product found", "definition": "The energy of the same bond's splitting, to the lowest product of a separate search over sites and conformers, which a learned potential proposed and DFT relaxed. No path to that product was calculated. This case's series take this value. Its route or site: over two bonded atoms. In it O127 is bonded to H158, Ti124 and Ti126; Ti139 is bonded to F151, O133, F148, O119, Cl157 and O135; Cl157 is bonded to Ti139; H158 is bonded to O127. r²SCAN+rVV10 chose that product, and in RPBE the record's other one is lower.", "eV": {"r²SCAN+rVV10": 0.72, "HSE06-D3(BJ)": 0.9, "rev-vdW-DF2": 0.83}}], "rate_constants": {"about": "log₁₀ of rates in s⁻¹ over one saddle at one site, by harmonic transition-state theory. Each takes its method's energies, and r²SCAN+rVV10's quantum vibrations of the atoms that the zero-point terms cover, with those under 50 cm⁻¹ raised to that. The spread is that of the methods with dispersion. It isn't the whole error, since tunnelling, other paths, anharmonic motion and the other atoms' entropy are left out. None is given where a barrier is too low for the theory, or from a molecule that the method binds by under 3kT. They haven't been checked against measurements, and aren't rates of growth or etching.", "tables": [{"of": "From the gas over the saddle. It's for a free site and an ideal gas at 1 Torr, and holds while adsorbed molecules mostly desorb again. None is given where they would mostly fill the site.", "rates": [{"celsius": 25, "log10_per_second": {"r²SCAN+rVV10": -16.9, "HSE06-D3(BJ)": -20.5, "rev-vdW-DF2": -17.3, "RPBE": -24.5}, "spread_in_decades": 3.6}, {"celsius": 250, "log10_per_second": {"r²SCAN+rVV10": -8.7, "HSE06-D3(BJ)": -10.7, "rev-vdW-DF2": -8.9, "RPBE": -13.0}, "spread_in_decades": 2.0}, {"celsius": 600, "log10_per_second": {"r²SCAN+rVV10": -4.2, "HSE06-D3(BJ)": -5.4, "rev-vdW-DF2": -4.3, "RPBE": -6.8}, "spread_in_decades": 1.2}]}, {"of": "From the path's start over the saddle. The molecule can desorb instead, so this doesn't rank gases by how readily they react.", "rates": [{"celsius": 25, "log10_per_second": {"r²SCAN+rVV10": -11.2, "HSE06-D3(BJ)": -15.0, "rev-vdW-DF2": -10.9, "RPBE": null}, "spread_in_decades": 4.1}, {"celsius": 250, "log10_per_second": {"r²SCAN+rVV10": -1.9, "HSE06-D3(BJ)": -4.1, "rev-vdW-DF2": -1.8, "RPBE": null}, "spread_in_decades": 2.3}]}]}, "states": {"about": "All of these are r²SCAN+rVV10's, unless a key names another method. An atom's number is its place in the cell, and a bonded neighbour is any atom within about 1.3 times the sum of the covalent radii, which at a saddle can be a mere contact. Energies count from the surface before the step, with any arriving gas far away. An imaginary wavenumber is from DFT's curvature along a direction that the optimiser's model gave, so its size is roughly a lower limit. Stiff vibrations are the harmonic ones above 1300 cm⁻¹, of the atoms around the reacting bonds alone. A slab's gap and edges are those of the whole thin slab at its k-points, surface states and underside included, so they aren't the material's own. Where a molecule has no bound empty level, its LUMO is a state of its box. The dipole is the whole cell's, and is positive where its positive end is on top. Bader's charges are from VASP's smooth valence density, in basins that critic2 found, and in tests lay up to 0.23 e from those of our DFT code (about 6% of Si's, and 10% of H's). ", "in_order": [{"state": "the surface before the step", "is": "a minimum", "lengths_Å": {"Ti139–O135": 1.93}, "bonded_neighbours_Å": {"O135": "Ti143 1.93, Ti139 1.93, Ti124 2.00", "Ti139": "F151 1.74, F148 1.99, O133 1.93, O135 1.93, O127 1.97, O119 2.07"}, "bader_charges_e": {"O135": -1.17, "Ti139": 2.41}, "gap_eV": {"r²SCAN+rVV10": 2.93, "HSE06-D3(BJ)": 4.07}, "band_edges_from_the_vacuum_eV": {"r²SCAN+rVV10": {"highest_filled": -9.69, "lowest_empty": -6.76}, "HSE06-D3(BJ)": {"highest_filled": -10.55, "lowest_empty": -6.48}}, "dipole_e_Å": -0.01}, {"state": "the arriving gas", "is": "a molecule of HCl", "lengths_Å": {"Cl157–H158": 1.28}, "stiff_vibrations_per_cm": [2979], "bonded_neighbours_Å": {"Cl157": "H158 1.28", "H158": "Cl157 1.28"}, "bader_charges_e": {"Cl157": -0.3, "H158": 0.3}, "homo_lumo_gap_eV": {"r²SCAN+rVV10": 7.79, "HSE06-D3(BJ)": 8.3}}, {"state": "the path's start", "is": "a minimum", "energy_eV": -0.2, "lengths_Å": {"Ti139–Cl157": 4.24, "Cl157–H158": 1.28, "O135–H158": 3.74, "Ti139–O135": 1.93}, "stiff_vibrations_per_cm": [2935], "bonded_neighbours_Å": {"O135": "Ti143 1.93, Ti139 1.93, Ti124 2.01", "Ti139": "F151 1.74, F148 1.98, O135 1.93, O133 1.93, O127 1.97, O119 2.08", "Cl157": "H158 1.28", "H158": "Cl157 1.28"}, "bader_charges_e": {"O135": -1.17, "Ti139": 2.41, "Cl157": -0.28, "H158": 0.3, "sum over the atoms from the gas": 0.02}, "gap_eV": {"r²SCAN+rVV10": 1.67, "HSE06-D3(BJ)": 2.65}, "dipole_e_Å": -0.04}, {"state": "the saddle", "is": "a saddle", "energy_eV": 1.13, "lengths_Å": {"Ti139–Cl157": 2.54, "Cl157–H158": 1.58, "O135–H158": 1.17, "Ti139–O135": 2.04}, "angles_deg": {"H158–Cl157–Ti139": 57, "O135–Ti139–Cl157": 70}, "imaginary_wavenumber_per_cm": 365, "stiff_vibrations_per_cm": [1435], "bonded_neighbours_Å": {"O135": "H158 1.17, Ti139 2.04, Ti143 2.06, Ti124 2.12", "Ti139": "F151 1.74, F148 1.96, O133 1.94, O127 2.03, O135 2.04, O119 2.53, H158 2.15, Cl157 2.54", "Cl157": "H158 1.58, Ti139 2.54", "H158": "O135 1.17, Cl157 1.58, Ti139 2.15"}, "bader_charges_e": {"O135": -1.26, "Ti139": 2.36, "Cl157": -0.49, "H158": 0.54, "sum over the atoms from the gas": 0.06}, "gap_eV": {"r²SCAN+rVV10": 1.95, "HSE06-D3(BJ)": 2.96}, "dipole_e_Å": -0.04, "other_bonds_since_the_reactants": "O119–Ti139 parted"}, {"state": "the path's end", "is": "a minimum", "energy_eV": 1.04, "lengths_Å": {"Ti139–Cl157": 2.28, "Cl157–H158": 2.33, "O135–H158": 0.99, "Ti139–O135": 2.02}, "stiff_vibrations_per_cm": [3384], "bonded_neighbours_Å": {"O135": "H158 0.99, Ti139 2.02, Ti124 2.17, Ti143 2.21", "Ti139": "F151 1.75, F148 2.01, O133 1.97, O135 2.02, O127 2.19, Cl157 2.28", "Cl157": "Ti139 2.28", "H158": "O135 0.99"}, "bader_charges_e": {"O135": -1.34, "Ti139": 2.33, "Cl157": -0.49, "H158": 0.7, "sum over the atoms from the gas": 0.22}, "gap_eV": {"r²SCAN+rVV10": 1.91, "HSE06-D3(BJ)": 2.89}, "dipole_e_Å": -0.02, "other_bonds_since_the_reactants": "O119–Ti139 parted"}]}, "structures": {"about": "Positions in Å of the reacting groups and the atoms that hold them, with the vacuum along +z. The minima and saddles are r²SCAN+rVV10's. The slab is periodic in its plane, so two bonded atoms may be printed a cell apart.", "the path's start": "O119 5.66 2.19 17.61; Ti124 7.54 -1.09 18.26; O127 5.65 -0.75 18.51; O133 3.76 0.75 19.04; O135 7.54 0.76 19.05; Ti139 5.65 1.03 19.35; Ti143 9.43 1.04 19.31; F148 5.61 2.93 19.92; F151 5.64 0.56 21.03; Cl157 7.62 2.81 22.66; H158 8.39 1.79 22.54", "the saddle": "O119 5.76 2.18 17.60; Ti124 7.53 -1.12 18.29; O127 5.68 -0.71 18.58; O133 3.78 0.79 18.99; O135 7.55 0.68 19.42; Ti139 5.55 0.92 19.78; Ti143 9.58 1.03 19.30; F148 5.25 2.85 19.89; F151 4.94 -0.12 21.03; Cl157 6.89 1.68 21.80; H158 7.55 0.97 20.55", "the path's end": "O119 5.79 2.19 17.56; Ti124 7.50 -1.16 18.27; O127 5.69 -0.75 18.58; O133 3.80 0.75 19.14; O135 7.50 0.56 19.59; Ti139 5.55 0.86 20.06; Ti143 9.62 1.07 19.27; F148 5.25 2.84 19.85; F151 4.98 -0.42 21.09; Cl157 6.47 1.70 21.97; H158 7.79 0.44 20.53"}, "run_times": ["search for the step's paths with the learned potential PET-MAD and D3(BJ) (158 atoms): 4,020 s on 16 vCPUs (Intel Xeon).", "starts for a second search with the learned potential PET-MAD and D3(BJ) (158 atoms): 632 s on 8 vCPUs (AMD EPYC).", "searches for saddles and their ends with a learned potential, and not DFT (158 atoms): 227 s on one shared H100.", "single points on a second search's paths with the learned potential PET-MAD and D3(BJ) (158 atoms): 154 s on 4 vCPUs (AMD EPYC).", "r²SCAN+rVV10 relaxation in VASP, with the learned potential PET-MAD choosing the steps, 7 runs (156 to 158 atoms): 600 to 1,863 s each on 32 vCPUs (AMD EPYC).", "r²SCAN+rVV10 single point in VASP, after a rough start in RPBE, 13 runs (156 to 158 atoms): 454 to 963 s each on 32 vCPUs (AMD EPYC, Intel Xeon).", "r²SCAN+rVV10 relaxation of a molecule in VASP, with the learned potential PET-MAD choosing the steps (2 atoms): 57 s on 8 vCPUs (AMD EPYC).", "r²SCAN+rVV10 single point of a molecule in VASP, after a rough start in RPBE (2 atoms): 91 s on 8 vCPUs (AMD EPYC).", "r²SCAN+rVV10 search for saddles and their ends in VASP, with the learned potential PET-MAD choosing the steps, 2 runs (158 atoms): 10,849 to 16,507 s each on 32 vCPUs (AMD EPYC).", "search for the lowest product with the learned potential PET-MAD and D3(BJ) (158 atoms): 598 s on 16 vCPUs (Intel Xeon).", "rev-vdW-DF2 single point in VASP, after a rough start in RPBE, 8 runs (156 to 158 atoms): 372 to 890 s each on 16 vCPUs (AMD EPYC).", "RPBE single point in VASP, after a rough start in RPBE, 8 runs (156 to 158 atoms): 396 to 1,206 s each on 16 vCPUs (AMD EPYC, Intel Xeon).", "HSE06-D3(BJ) single point in VASP, after a rough start in RPBE, 8 runs (156 to 158 atoms): 2,348 to 4,918 s each on 32 vCPUs (AMD EPYC).", "rev-vdW-DF2 single point of a molecule in VASP, after a rough start in RPBE (2 atoms): 48 s on 8 vCPUs (AMD EPYC).", "RPBE single point of a molecule in VASP, after a rough start in RPBE (2 atoms): 26 s on 8 vCPUs (AMD EPYC).", "HSE06-D3(BJ) single point of a molecule in VASP, after a rough start in RPBE (2 atoms): 37 s on 8 vCPUs (AMD EPYC).", "r²SCAN+rVV10 force constants by finite differences in VASP, 8 runs (156 to 158 atoms): 9,173 to 19,245 s each on 32 vCPUs (AMD EPYC, Intel Xeon).", "r²SCAN+rVV10 force constants by finite differences in VASP (2 atoms): 359 s on 8 vCPUs (AMD EPYC)."]}